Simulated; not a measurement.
{"formula": "LiI", "space_group": "Fm-3m", "property": "a first look at the phonon spectrum and its stability", "method": {"name": "harmonic phonons in a learned potential, starting from the crystal as relaxed in r²SCAN+rVV10", "program": "the learned potential PET-MAD", "settings": {"potential": "PET-MAD"}, "run_in": "PET-MAD", "by_quantity": ["standard entropy: PET-MAD, harmonic, on a structure that the potential relaxed and DFT didn't, at 298 K", "heat capacity: PET-MAD, harmonic, at constant volume, on a structure that the potential relaxed and DFT didn't, at 298 K", "highest phonon at Γ without LO–TO splitting: PET-MAD, harmonic, on a structure that the potential relaxed and DFT didn't"], "in_general": "The potential, and not DFT, relaxes the crystal. Force constants come from moving each atom in a supercell. A potential has no electric fields or spins, so the LO–TO splitting is missing. In PET-MAD, 14 of 217 non-magnetic crystals known at room temperature have imaginary modes, and nine in ten of the stable ones' entropies lie within 8% of measured ones (CRC Handbook; Robie and Hemingway, 1995). The potential gives the forces, and no DFT is run. Our own scripts relax the crystal, and find the force constants and frequencies at the calculated wavevectors. phonopy interpolates, and the scripts sum over its modes."}, "notes": ["Harmonic phonons in the learned potential PET-MAD, which learned r²SCAN, from moving each atom in a supercell at least 20 Å across. The potential itself relaxed the crystal, to 26.84 Å³ per atom, and every value here is for that structure, which DFT didn't relax. The potential has no electric fields, so a polar insulator's LO–TO splitting is missing, and the top of its spectrum may be too low.", "Dispersion: every mode's frequency in cm⁻¹ along three lines from Γ, in the reciprocal axes of the conventional cell, up to the wave that doubles the primitive cell. A point with * is interpolated."], "values": {"has_no_imaginary_phonon_by_a_learned_potential": true, "lowest_optical_phonon_at_Γ_(negative_if_imaginary)_by_a_learned_potential_in_cm⁻¹": 131, "highest_phonon_at_Γ_without_the_LO_shift_by_a_learned_potential_in_cm⁻¹": 131, "lowest_phonon_among_the_waves_that_double_the_cell_(negative_if_imaginary)_by_a_learned_potential_in_cm⁻¹": 51, "most_imaginary_phonon_(negative_or_0_if_there_is_none)_by_a_learned_potential_in_cm⁻¹": 0, "top_of_the_phonon_spectrum_by_a_learned_potential_in_cm⁻¹": 309, "mean_phonon_frequency_by_a_learned_potential_in_cm⁻¹": 123, "ratio_of_the_lowest_phonon_gap's_upper_edge_to_its_lower_(1_if_there_is_no_gap)_by_a_learned_potential": 1.42, "zero-point_energy_by_a_learned_potential_in_meV_per_atom": 22.9, "vibrational_entropy_at_298_K_by_a_learned_potential_in_J/(K·mol_of_atoms)": 42.4, "harmonic_heat_capacity_at_298_K_by_a_learned_potential_in_J/(K·mol_of_atoms)": 24.0}, "structure": {"cell": {"a": 5.964}, "sites": [["Li", "4a", 0, 0, 0], ["I", "4b", 0.5, 0.5, 0.5]], "relaxed_in": "r²SCAN+rVV10", "starting_structure": "a measured one from the Crystallography Open Database"}, "notes_on_the_results": {"notes": ["Stability: no mode is imaginary at the wavevectors that were calculated, and the interpolation finds none between them, though it can miss a weak instability to a uniform strain.", "At Γ the optical modes are at 131 (×3) cm⁻¹. The whole spectrum's top is 309 cm⁻¹.", "On the zone's boundary, where a wave doubles the cell, the lowest mode at each point is 51 cm⁻¹ at L and 60 cm⁻¹ at X. The softest has 100% of its kinetic energy on I, and moves the atoms mostly across the wavevector. I moves furthest.", "Branches, with each element's share of their kinetic energy: 3 from 0 to 92 cm⁻¹ (98% I); 3 from 131 to 309 cm⁻¹ (98% Li). The gap between them is 39 cm⁻¹ wide, and the frequency of its upper edge is 1.42 times that of its lower edge.", "The mean frequency is 123 cm⁻¹. By element it is 180 for Li and 66 for I. At 298 K the root-mean-square displacement along one axis is 0.209 Å for Li and 0.132 Å for I.", "The zero-point energy is 22.9 meV per atom, and the vibrational free energy, with it, is −51 meV per atom at 298 K, −213 at 600 K and −488 at 1000 K. At 298 K the entropy is 42.4 and the heat capacity at constant volume 24.0 J/(K·mol of atoms), which is 96% of 3R. These leave out anharmonicity, thermal expansion and any part of the electrons or spins.", "Along (ζ, 0, 0), ζ = 0: 0 (×3), 131 (×3); ζ = 1/4*: 29 (×2), 39, 144 (×2), 231; ζ = 1/2: 46 (×2), 73, 141 (×2), 227; ζ = 3/4*: 56 (×2), 86, 144 (×2), 181; ζ = 1: 60 (×2), 84, 149 (×2), 165.", "Along (ζ, ζ, 0), ζ = 0: as above; ζ = 1/4: 32, 37, 56, 138, 141, 285; ζ = 1/2: 53, 64, 83, 152, 154, 259; ζ = 3/4: 61, 77, 80, 153, 162, 200; ζ = 1: 60 (×2), 84, 149 (×2), 165.", "Along (ζ, ζ, ζ), ζ = 0: as above; ζ = 1/8*: 23 (×2), 38, 139 (×2), 233; ζ = 1/4*: 40 (×2), 66, 150 (×2), 297; ζ = 3/8*: 49 (×2), 87, 156 (×2), 300; ζ = 1/2: 51 (×2), 92, 160 (×2), 309."]}, "run_times": {"this_calculation": ["The learned potential PET-MAD, relaxation, and finite-displacement phonons in a supercell (256 atoms, 12 displacements): 16 s on 4 vCPUs (AMD EPYC).", "phonopy, phonon spectrum and thermal properties from given force constants (2 atoms): 2 s on 4 vCPUs (AMD EPYC).", "phonopy, phonon dispersion from given force constants (2 atoms): 2 s on 4 vCPUs (AMD EPYC).", "Together these used 80 vCPU-seconds."]}}